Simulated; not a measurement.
{"material": "amorphous Ti₃₈Zr₂₈Y₂₁Lu₁₃ oxide", "family": "amorphous high-κ oxides", "design": {"base": "Ti", "second": "Zr", "second_percent": 28, "third": "Y", "third_percent": 21, "fourth": "Lu", "fourth_percent": 13, "nitrogen": 0}, "nominal_atomic_percent": {"Lu": 4.59, "O": 64.66, "Ti": 13.43, "Y": 7.42, "Zr": 9.89}, "method": "One cell of this glass, which learned potentials quenched from the melt and DFT then relaxed. One cell's values scatter about the glass's. Springs kept the hot anions from pairing. So fast a quench leaves more disorder than a real glass has, and the composition may really crystallise or unmix. VASP then calculated the cells in r²SCAN+rVV10 at one k-point, without spin. A cell counts as relaxed if no force is over 0.15 eV/Å. A learned potential proposes how the ions follow a strain or a field, and directions in which it slides are pinned. That can leave one cell's modulus a fifth too high. The moduli are Voigt's averages, an upper bound. Neighbours are counted within 1.32 times the cation's usual distance to its three nearest anions, and their means are over the cations. The mean bond length averages each kind of bond's median. The formation energy is from the elements' crystals and molecules, whose runs had their own cutoff and k-meshes, with no correction. The electrons' responses are plain r²SCAN's. The spectrum is of independent electrons on a finer mesh, with the empty bands raised by HSE06's shift. Tauc's line is fitted where α is 30,000 to 200,000 per cm, and no gap is given where it ends well below the cells' lowest transitions. The index is at 633 nm, from ε∞ in a finite field, with that spectrum's dispersion.", "check_against_measurements": {"summary": "Against measurements on dense films and bulk glasses of oxides and oxynitrides, this method's mean error, and its root-mean-square error in a change, were: density 1% low and 5% (45 cases); Young's modulus 18% low and 21% (29 cases); index 1% high and 3% (34 cases); dielectric constant κ 3% low and 37% (76 cases); Tauc gap 13% low and 23% (31 cases, and 1 with no value). Over amorphous materials of all sorts, they were 1% high and 2% for 50 bond lengths, and 1% high and 13% for 53 coordination numbers. No formation energy or thermal conductivity was compared.", "properties": {"density": {"bar": "met", "least_change_taken_as_resolved": "12%"}, "Young's modulus": {"bar": "missed, with an error in a change of 21% (23% among films), against a bar of 11% and 64% for predicting no change", "least_change_taken_as_resolved": "26%"}, "refractive index": {"bar": "missed, with an error in a change of 4.1% among films, against a bar of 3.5% and 19% for predicting no change", "least_change_taken_as_resolved": "7%"}, "dielectric constant κ": {"bar": "missed, with an error in a change of 37% (45% among films), against a bar of 15% and 90% for predicting no change", "least_change_taken_as_resolved": "57%"}, "Tauc gap": {"bar": "missed, with an error in a change of 23%, against a bar of 9% and 39% for predicting no change", "least_change_taken_as_resolved": "26%"}, "mean bond length": {"bar": "missed, with an error in a change of 2.7% among films, against a bar of 2% and 22% for predicting no change", "least_change_taken_as_resolved": "4%"}, "mean coordination number": {"bar": "missed, with an error in a change of 13% (15% among films), against a bar of 10% and 69% for predicting no change", "least_change_taken_as_resolved": "17%"}}}, "atoms_in_the_cell": {"Lu": 5, "O": 64, "Ti": 13, "Y": 7, "Zr": 10}, "density_g_per_cm3": 5.509, "youngs_modulus_gpa": 148.985, "mean_coordination": 6.286, "mean_bond_length_angstrom": 2.135, "formation_energy_ev_per_atom": -3.629, "bulk_modulus_gpa": 134.153, "shear_modulus_gpa": 56.652, "failures": [], "structure_from_the_learned_potential": {"cubic_cell_side_angstrom": 10.694, "positions_angstrom": {"Lu": [[3.86, 9.595, 1.878], [9.807, 1.81, 4.87], [1.148, 7.691, 0.06], [6.101, 6.173, 8.513], [7.197, 0.525, 10.267]], "O": [[5.713, 2.872, 7.271], [0.369, 0.441, 3.636], [5.43, 3.117, 4.48], [3.186, 8.875, 10.422], [8.067, 3.701, 1.846], [2.506, 5.203, 2.912], [5.986, 5.116, 2.95], [8.154, 6.798, 8.759], [4.223, 8.02, 4.906], [10.004, 8.944, 5.005], [6.122, 5.616, 6.378], [3.637, 1.856, 9.028], [7.069, 9.159, 9.283], [8.719, 2.231, 10.69], [6.565, 0.811, 8.167], [6.229, 2.562, 10.517], [8.225, 3.341, 5.59], [8.3, 0.159, 1.415], [6.946, 5.455, 0.28], [4.08, 5.406, 4.662], [7.731, 4.168, 8.599], [9.291, 10.407, 9.65], [0.727, 6.46, 4.624], [5.417, 10.138, 0.269], [5.043, 0.018, 6.045], [9.464, 4.721, 10.471], [4.376, 7.376, 2.384], [4.08, 2.492, 2.451], [7.061, 7.46, 2.167], [4.231, 4.806, 1.182], [2.929, 0.233, 3.366], [0.283, 6.957, 8.766], [10.419, 2.792, 2.88], [1.803, 3.284, 0.808], [0.499, 6.047, 1.383], [9.286, 8.983, 7.502], [1.916, 8.387, 2.502], [2.457, 6.019, 10.306], [5.272, 8.143, 7.812], [9.542, 2.167, 8.214], [3.906, 10.237, 8.484], [8.681, 5.417, 3.778], [4.259, 5.072, 8.301], [7.132, 8.624, 4.974], [0.014, 1.127, 1.104], [1.13, 1.003, 9.037], [2.495, 4.314, 6.626], [0.955, 9.784, 0.009], [1.782, 8.722, 5.061], [0.7, 4.294, 8.581], [5.264, 7.234, 10.364], [8.037, 1.712, 3.485], [1.179, 9.497, 7.53], [9.703, 6.102, 6.538], [0.146, 3.689, 5.454], [8.597, 0.666, 6.368], [0.727, 1.292, 6.278], [3.583, 2.012, 6.217], [2.256, 2.697, 4.147], [2.275, 7.071, 6.992], [9.55, 8.05, 0.156], [9.869, 9.039, 2.38], [2.886, 0.769, 0.751], [5.549, 10.529, 3.138]], "Ti": [[0.514, 9.325, 3.729], [2.023, 5.074, 1.161], [10.125, 5.282, 4.97], [8.744, 8.468, 9.221], [4.681, 1.302, 7.631], [1.803, 2.758, 5.882], [4.956, 8.925, 9.624], [7.611, 3.797, 10.511], [2.49, 0.033, 9.792], [9.996, 10.043, 0.748], [4.23, 4.283, 3.077], [5.598, 6.464, 1.34], [9.056, 2.01, 1.899]], "Y": [[8.92, 6.11, 1.528], [7.021, 9.662, 6.827], [4.123, 2.725, 0.25], [0.099, 2.674, 9.992], [5.985, 6.848, 4.545], [7.591, 9.483, 3.066], [3.396, 9.006, 6.649]], "Zr": [[0.32, 7.923, 6.507], [10.363, 0.219, 7.723], [2.254, 5.58, 8.285], [2.706, 7.104, 3.958], [7.341, 3.694, 3.779], [4.497, 1.124, 4.24], [9.634, 5.375, 8.53], [1.637, 1.672, 2.462], [4.569, 4.279, 6.357], [7.75, 2.415, 7.332]]}}, "structure_relaxed_by_dft": {"cubic_cell_side_angstrom": 10.692, "positions_angstrom": {"Lu": [[3.877, 9.588, 1.872], [9.822, 1.819, 4.872], [1.17, 7.688, 0.092], [6.117, 6.172, 8.565], [7.175, 0.524, 10.27]], "O": [[5.717, 2.862, 7.217], [0.379, 0.435, 3.647], [5.423, 3.122, 4.459], [3.172, 8.864, 10.411], [8.05, 3.687, 1.842], [2.509, 5.195, 2.905], [5.996, 5.128, 2.951], [8.178, 6.807, 8.747], [4.227, 8.017, 4.898], [10.002, 8.92, 4.999], [6.123, 5.641, 6.392], [3.652, 1.887, 9.008], [7.059, 9.156, 9.274], [8.706, 2.224, 10.684], [6.564, 0.819, 8.169], [6.216, 2.561, 10.518], [8.22, 3.35, 5.59], [8.291, 0.152, 1.418], [6.93, 5.458, 0.273], [4.084, 5.408, 4.655], [7.704, 4.173, 8.596], [9.286, 10.416, 9.648], [0.737, 6.454, 4.62], [5.401, 10.147, 0.265], [5.057, 0.011, 6.051], [9.448, 4.71, 10.457], [4.366, 7.369, 2.382], [4.041, 2.489, 2.462], [7.062, 7.466, 2.179], [4.248, 4.794, 1.19], [2.94, 0.232, 3.366], [0.317, 6.935, 8.758], [10.406, 2.794, 2.872], [1.794, 3.268, 0.813], [0.481, 6.025, 1.389], [9.301, 8.983, 7.505], [1.903, 8.376, 2.477], [2.465, 6.001, 10.318], [5.267, 8.143, 7.826], [9.544, 2.191, 8.205], [3.902, 10.248, 8.485], [8.685, 5.409, 3.769], [4.266, 5.064, 8.314], [7.137, 8.628, 4.988], [0.002, 1.118, 1.113], [1.128, 1.015, 9.037], [2.506, 4.32, 6.626], [0.94, 9.789, 10.672], [1.787, 8.716, 5.052], [0.708, 4.287, 8.59], [5.258, 7.248, 10.382], [8.032, 1.699, 3.495], [1.186, 9.51, 7.522], [9.714, 6.111, 6.539], [0.143, 3.702, 5.462], [8.597, 0.664, 6.363], [0.729, 1.3, 6.287], [3.573, 1.989, 6.197], [2.211, 2.709, 4.15], [2.291, 7.073, 6.985], [9.546, 8.046, 0.156], [9.868, 9.04, 2.377], [2.871, 0.762, 0.741], [5.561, 10.517, 3.145]], "Ti": [[0.521, 9.318, 3.729], [2.011, 5.06, 1.162], [10.125, 5.289, 4.967], [8.743, 8.48, 9.224], [4.684, 1.303, 7.62], [1.81, 2.762, 5.892], [4.945, 8.923, 9.608], [7.604, 3.792, 10.505], [2.469, 0.023, 9.782], [9.99, 10.043, 0.749], [4.238, 4.28, 3.076], [5.598, 6.459, 1.35], [9.041, 2.001, 1.9]], "Y": [[8.913, 6.117, 1.523], [7.025, 9.658, 6.839], [4.116, 2.715, 0.25], [0.089, 2.677, 9.997], [6.001, 6.862, 4.546], [7.616, 9.497, 3.09], [3.406, 9.008, 6.639]], "Zr": [[0.331, 7.918, 6.513], [10.359, 0.223, 7.727], [2.257, 5.58, 8.287], [2.708, 7.093, 3.951], [7.34, 3.698, 3.778], [4.505, 1.117, 4.246], [9.639, 5.369, 8.518], [1.642, 1.678, 2.459], [4.583, 4.305, 6.358], [7.746, 2.417, 7.326]]}}, "run_times": ["melt and quench on the learned potential PET-MAD-S 1.6 (with VASP's single points, to correct its pressure), 6 runs (99 to 102 atoms): 4,971 to 5,549 s each on 4 vCPUs (Intel Xeon).", "r²SCAN+rVV10 relaxation in VASP, 6 runs (99 to 102 atoms): 1,238 to 4,614 s each on 16 vCPUs (AMD EPYC).", "r²SCAN response to a field in VASP, 4 runs (99 to 102 atoms): 2,371 to 2,706 s each on 16 vCPUs (AMD EPYC, Intel Xeon).", "r²SCAN+rVV10 force constants in VASP, 4 runs (99 to 102 atoms): 771 to 901 s each on 16 vCPUs (AMD EPYC, Intel Xeon).", "r²SCAN+rVV10 elastic constants in VASP, 6 runs (99 to 102 atoms): 1,578 to 2,786 s each on 16 vCPUs (AMD EPYC).", "HSE06 levels in VASP, 4 runs (99 to 102 atoms): 352 to 600 s each on 16 vCPUs (AMD EPYC).", "r²SCAN optical spectrum in VASP, 4 runs (99 to 102 atoms): 829 to 1,504 s each on 16 vCPUs (AMD EPYC)."]}